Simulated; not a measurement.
{"formula": "MgO", "space_group": "Pm-3m", "property": "relaxed structure and formation energy", "method": {"name": "r²SCAN", "program": "dft", "known_error": "On oxides and halides in our tests, it missed measured formation enthalpies by 0.07 eV per atom and volumes by 1% on average. Its competing phases and elements may have used one too. Put on one zero, their energies agreed within 0.13 meV per atom in nine of ten, but about one magnetic run in fifty ended in another state."}, "notes": ["A learned potential took the relaxation's first steps, and DFT finished it. No distortion of lower symmetry was looked for, except any that an order of spins or orbitals brings, so the crystal may be unstable against one.", "The hull is built from a list of measured and predicted phases of these elements, in the same method. Most of those were relaxed by a learned potential and then loosely by DFT, which in a few left the potential's cell as it was.", "The formation energy is relative to hcp Mg and O₂ molecules.", "The gap in r²SCAN is typically 20 to 30% too narrow, by our tests."], "values": {"formation_energy_eV_per_atom": -2.162, "energy_above_hull_meV_per_atom": 810, "cohesive_energy_eV_per_atom": 4.44, "band_gap_eV": 3.49, "gap_is_direct": false, "least_direct_gap_eV": 4.54, "density_g_per_cm3": 3.71, "volume_Å3_per_atom": 9.03, "magnetic_order": "none", "dimensions_of_bonding": 3, "is_polar": false, "nearest_neighbours_Å": {"Mg–O": 2.27}, "neighbours": {"Mg": "8 O at 2.27 Å [MgO₈ cube]", "O": "8 Mg at 2.27 Å"}, "shortest_distances_of_other_pairs_Å": {"Mg–Mg": 2.62}, "lowest_mixture_of_other_formulas": [{"formula": "MgO2", "space_group": "Pa-3", "share_of_atoms": 0.75, "formation_energy_eV_per_atom": -1.87, "structure_is_from": "the Materials Project"}, {"formula": "Mg", "share_of_atoms": 0.25}], "energy_above_that_mixture_meV_per_atom": -760}, "measured": ["Measured on MgO (Fm-3m): band gap 7.8 eV (direct).", "Measured on MgO (rock-salt, Fm-3m): band gap 7.8 eV (approximate).", "Measured on MgO (rocksalt, Fm-3m): band gap 7.5 eV (approximate value).", "Measured on MgO (Fm-3m): band gap 7.8 eV.", "Measured on MgO (cubic, Fm-3m): band gap 7.5 eV.", "Measured on MgO (Fm-3m): band gap 7.7 eV (direct, optical).", "Measured on MgO (Fm-3m): cohesive energy 1013 kJ/mol (sum over several changes of state).", "Measured on MgO (Fm-3m): cohesive energy 242 kcal/mol, or 5.25 eV per atom (heat of vaporization).", "Measured on MgO (Fm-3m): cohesive energy 1000 kJ/mol, or 5.182 eV per atom.", "Measured on MgO (periclase, cubic, Fm-3m): density 3.6 g/cm³.", "Measured on MgO (periclase, Fm-3m): density 3.58 g/cm³ (298 K).", "Measured on MgO (Fm-3m): density 3.579 g/cm³ (single crystal, 298 K).", "Measured on MgO (Fm-3m): formation enthalpy -601.7 kJ/mol, or -3.118 eV/atom (298 K, Kubaschewski thermochemical tables).", "Measured on MgO (phase not stated): formation enthalpy -146.1 kcal/mol (291 K, possibly amorphous, state uncertain).", "Measured on MgO (Fm-3m): formation enthalpy -601.7 kJ/mol (298 K, coarse-crystalline).", "Measured on MgO (Fm-3m): volume 9.34 Å³/atom (diffraction)."], "structure": {"cell": {"a": 2.623}, "sites": [["Mg", "1a", 0, 0, 0], ["O", "1b", 0.5, 0.5, 0.5]], "relaxed_in": "r²SCAN", "before_relaxation": {"source": "a calculated one from the Open Quantum Materials Database", "space_group": "Pm-3m", "cell": {"a": 2.627}, "sites": [["Mg", "1a", 0, 0, 0], ["O", "1b", 0.5, 0.5, 0.5]]}}, "notes_on_the_results": {"notes": ["Through its 8 O, Mg shares faces with 6 Mg, edges with 12 Mg, and corners with 8 Mg.", "The crystal lies 810 meV per atom above another structure of this formula, a measured one (COD 9006768) in space group Fm-3m. That structure has a formation energy of −2.973 eV per atom and 9.3 Å³ per atom, and is listed with 2 atoms in its primitive cell. On its own mesh of k-points, that structure's gap is 5.7 eV in r²SCAN.", "No moments survive from a start with parallel spins.", "The band gap is indirect, from M to Γ. The least direct gap lies at Γ."]}, "run_times": {"relaxation_and_ground_state": ["r²SCAN single point, 2 runs (2 atoms): 2 s (500 k-points, spin-polarised) and 3 s (2,048 k-points) on 4 vCPUs (Intel Xeon 6975P-C).", "r²SCAN relaxation (2 atoms, 500 k-points, 5 steps): 4 s on 4 vCPUs (AMD EPYC).", "r²SCAN single point with band energies, 2 runs (2 atoms, 500 k-points): 2 s (bands at 118 k-points) and 3 s (bands at 6 k-points) on 4 vCPUs.", "Together these used 56 vCPU-seconds."]}}